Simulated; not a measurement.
{"formula": "YFe6Ga6", "space_group": "Immm", "property": "orbital make-up of the electronic states", "method": {"name": "r²SCAN, with Löwdin's projections of the states", "program": "our DFT code", "known_error": "In our tests on 61 crystals, our DFT code and VASP agreed within 0.05 eV on a centre and 1 point on a share nine times in ten, but another choice of orbitals often changes a share by 10 to 60% of itself, and typically moves a centre by 0.1 eV, or by 0.3 for an early metal's d and 0.7 for a metal's p."}, "notes": ["Our DFT code projects the states on free atoms' orbitals, made orthogonal by Löwdin's method, and our own script averages over energy, so counts and shares are approximate.", "A shell's centre is the mean energy of the middle 80% of its filled states, over all its element's atoms, and its marks are the means around their 10% and 90% points. Its count includes its share of the bonds, so a formally empty shell has one too.", "Energies are from the Fermi level, and states are counted down to −12 eV, or −17 for Y 4d, Ga 4s and Ga 4p. A shell may have gaps between its marks, so its centre is a mean and needn't be a level. Weight in a distant band can pull a mark far out, and the centre too.", "Densities of states are of both spins, and are converged to about 5%, except beside narrow peaks and in dips. Those at the Fermi level are averaged over about 0.1 eV, so beside a steep edge they take in its tail.", "The rest of the states lies in shells that aren't named, such as most elements' outer s, or in no orbital, as between the atoms. Most metals' empty p shells aren't projected on, so their neighbours' counts and shares take in part of that weight.", "The d shell of Y is wide enough to take in part of the neighbours' states, so its weight in the filled states and at the Fermi level can be too high.", "The remaining notes are on the crystal's structure and ground state.", "r²SCAN can give a metal moments that are too large, or that the real one lacks, and can choose the wrong order."], "structure": {"cell": {"a": 5.009, "b": 8.553, "c": 8.627}, "sites": [["Y", "2a", 0, 0, 0], ["Fe", "4h", 0, 0.2579, 0.5], ["Fe", "8k", 0.25, 0.25, 0.25], ["Ga", "4g", 0, 0.3338, 0], ["Ga", "4i", 0, 0, 0.3459], ["Ga", "4j", 0.5, 0, 0.1884]], "relaxed_in": "r²SCAN", "starting_structure": "a calculated one from the Materials Project"}, "values": {"filled_shells": {"Y 4d": {"electrons_per_atom": 2.4, "centre_eV": -2.73, "lower_mark_eV": -6.9, "upper_mark_eV": -0.5}, "Fe 3d": {"electrons_per_atom": 6.8, "centre_eV": -2.46, "lower_mark_eV": -4.3, "upper_mark_eV": -0.8}, "Ga 4s": {"electrons_per_atom": 1.2, "centre_eV": -6.62, "lower_mark_eV": -9.8, "upper_mark_eV": -2.4}, "Ga 4p": {"electrons_per_atom": 2.3, "centre_eV": -3.48, "lower_mark_eV": -8.0, "upper_mark_eV": -0.8}}, "states_at_the_fermi_level_per_eV_per_atom": 0.42, "mean_states_per_eV_per_atom_in_ranges_from_the_fermi_level": {"−1.5 to 0 eV": 0.75, "−0.3 to 0 eV": 0.49, "0 to 0.3 eV": 0.44, "0 to 1.5 eV": 0.5}, "shares_at_the_fermi_level_percent": {"Fe 3d": 56, "Ga 4p": 30, "Y 4d": 7, "Ga 4s": 3, "the rest": 4}, "states_at_the_fermi_level_per_eV_per_atom_of_its_element": {"Y 4d": 0.38, "Fe 3d": 0.51, "Ga 4s": 0.025, "Ga 4p": 0.27}}, "ground_state": {"method": "r²SCAN", "program": "our DFT code", "energy_above_hull_meV_per_atom": 0, "magnetic_order": "ferromagnetic"}, "notes_on_the_results": {"notes": ["Within 1.5 eV of the Fermi level the density of states, per eV and atom and averaged over about 0.1 eV, is highest (1.12) at the lower end of that range. Within 1.5 eV of the Fermi level it is lowest (0.41) at +0.05 eV."]}, "run_times": {"this_property": ["Our DFT code, r²SCAN single point with density of states (13 atoms, 8×8×8 k-mesh, 15×15×15 k-mesh for the density of states, spin-polarised): 89 s on 16 vCPUs (AMD EPYC)."]}}